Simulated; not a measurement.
{"formula": "La5ZnSe4", "space_group": "I4/mmm", "property": "optical response and colour of a metal", "method": {"name": "r²SCAN+rVV10", "program": "dft", "known_error": "In our tests on 21 metals, its reflectance near 633 nm missed the measured one by 4 percentage points in the median, but by 19 to 28 in copper, TiN and AuAl₂, and in an earlier test by 38 in VN."}, "notes": ["The spectrum is that of independent particles, without local fields or spin–orbit coupling. The free electrons' damping isn't calculated, but taken as 0.1 eV. The transitions between bands are smeared by 0.1 eV, and their lifetimes, which would smooth peaks and dips, are left out.", "A reflectance is a flat surface's at normal incidence, and the colour is that of its mirror reflection in daylight. They and ε are means over polarisations. The film is free-standing and has that mean ε, and the sunlight is AM1.5G. The sphere is far smaller than the wavelength, and a value for a range is a mean over photon energy.", "r²SCAN+rVV10 misplaces the f levels of La, so the transitions from or to them are unreliable.", "The lowest plasmon is taken as the first energy at which ε₁ rises through zero with an ε₂ under 2, or under 5 if that zero is sharp. The strongest peak of energy loss can lie far higher. Over 8 eV ε₁ often grazes zero, so the plasmon can be many eV wide, and another zero could have counted. Its energy hasn't been tested against measurement."], "values": {"unscreened_plasma_energy_of_free_electrons_eV": 2.98, "least_unscreened_plasma_energy_over_polarisations_eV": 1.8, "polarisation_of_plasmon_and_onset": "across c", "lowest_plasmon_eV": 11.5, "interband_onset_eV": null, "reflectance_percent": {"450 nm": 22, "550 nm": 33, "633 nm": 46, "650 nm": 47}, "permittivity_at_633_nm": {"ε1": -2.4, "ε2": 5.8}, "interband_ε2": {"0.5 eV": 53, "0.75 eV": 36, "1 eV": 28, "1.25 eV": 14, "1.5 eV": 7.7, "2 eV": 5.6, "3 eV": 3.7, "5 eV": 6.4}, "plasmonic_quality_−ε1/ε2_at_633_nm": 0.41, "colour_CIELAB": {"L*": 66, "a*": 7, "b*": 18, "C*": 20}, "sunlight_absorbed_by_an_opaque_piece_percent": 48, "daylight_through_a_10_nm_film_percent": 62, "width_of_hyperbolic_range_eV": 0.0, "absorption_of_a_small_sphere_in_water_um2_per_um3": {"400 to 700 nm": 34, "700 to 1350 nm": 11}, "mean_interband_ε2_from_800_to_2500_nm": 25}, "structure": {"cell": {"a": 4.305, "c": 30.75}, "sites": [["La", "2a", 0, 0, 0], ["La", "4e", 0, 0, 0.1992], ["La", "4e", 0, 0, 0.3991], ["Zn", "2b", 0, 0, 0.5], ["Se", "4e", 0, 0, 0.1011], ["Se", "4e", 0, 0, 0.2993]], "relaxed_in": "r²SCAN+rVV10", "starting_structure": "a calculated one from the Alexandria database"}, "ground_state": {"method": "r²SCAN+rVV10", "program": "dft", "energy_above_hull_meV_per_atom": 37, "magnetic_order": "none"}, "notes_on_the_results": {"notes": ["The free electrons' plasma energy is 2.98 eV (3.4 across c and 1.8 along c). The plasmon is given for light polarised across c, where the crystal conducts best. That polarisation's ε₁ first rises through zero at 2.59 eV, but with an ε₂ of 3.6 that is too damped to count as a plasmon. With such a loss a zero counts only if its width is under a fifth of its energy, and this one's width is 2.46 eV. The lowest zero that is sharp, or has little loss, is the plasmon at 11.50 eV.", "Up to 8 eV, the mean ε₂ of the transitions between bands has a local peak of 7.8 at 5.8 eV. For light polarised across c, the ε₂ of the transitions between bands is already over 1 at 0.3 eV, the lowest energy that is looked at, so no onset is given. A clear window, in which it stays under 1 just above the plasmon, is looked for only where the plasmon lies under 5 eV.", "At 633 nm, by axis, ε is −3.4 + 5.3i across c and −0.53 + 6.9i along c. Depending on the polarisation, it reflects 50% across c and 38% along c, a contrast of 12 points.", "Between 0.5 and 5 eV, a small sphere of it in water absorbs with its most prominent peak at 2.15 eV, where its cross-section for each volume is 43 μm² per μm³ and ε is −2.1 + 4.2i for the polarisation that absorbs most. The sphere's plasmon needs ε₁ near −3.5 and a small ε₂.", "From 2.15 eV to 2.59 eV, ε₁ is negative for one polarisation and positive for another, and that is the widest of several such stretches. But to count as hyperbolic it has to be larger in size than ε₂ in both, and no such range is 0.05 eV wide. Within that stretch it comes nearest at 2.29 eV, where ε is −0.82 + 3.9i across c and 1.2 + 5.5i along c."]}, "run_times": {"this_property": ["r²SCAN+rVV10 single point with independent-particle optics (10 atoms, 200 k-points, 205 bands, k·p interpolation between the k-points): 2.6 min on 4 vCPUs (AMD EPYC)."]}}